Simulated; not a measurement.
{"formula": "HfTaNiP", "space_group": "P2_1/m", "property": "electric field gradients and quadrupole couplings", "method": {"name": "r²SCAN", "program": "our DFT code", "known_error": "In our tests on 74 crystals, 83 quadrupole couplings of various elements lay typically 10% from the measured ones, and within 25% four times in five, though small ones can be far off."}, "notes": ["The gradients are for atoms at rest. Vzz is the tensor's principal value of largest size. A coupling is the size of eQVzz/h, for the isotope's tabulated quadrupole moment Q (Stone, IAEA, INDC(NDS)-0833, 2021).", "Spin–orbit coupling is left out, which can move the gradients at and beside Hf and Ta. In our tests it moved some heavy elements' by next to nothing, and Bi's in Bi₂Se₃ by over half.", "The gradient at Ni is less sure than the known error says. In our repeats of gradients over 0.3 × 10²¹ V/m² that passed our other checks, our DFT code's and VASP's sizes differed by over a quarter at 17 of 48 sites of Ni and 12 of 44 of Ir, against 4% of all others."], "caution": "Some of these results are doubtful; see the notes after them.", "structure": {"cell": {"a": 5.093, "b": 3.517, "c": 7.192, "beta": 110.31}, "sites": [["Hf", "2e", 0.2025, 0.25, 0.4197], ["Ta", "2e", 0.1968, 0.25, 0.9277], ["Ni", "2e", 0.6382, 0.25, 0.7952], ["P", "2e", 0.6447, 0.25, 0.2795]], "relaxed_in": "r²SCAN", "starting_structure": "a calculated one, made by putting other elements into a structure from the Materials Project or the Crystallography Open Database and relaxing it with the learned potential PET-OMat"}, "values": {"sites": {"Hf": {"Vzz_1e21_V_per_m2": 6.71, "asymmetry": 0.74, "Vzz_axis": "at 44° to its shortest bond (to Ni)", "isotope": "177Hf", "quadrupole_coupling_size_MHz": 547, "highest_NQR_line_MHz": 110}, "Ta": {"Vzz_1e21_V_per_m2": -8.01, "asymmetry": 0.32, "isotope": "181Ta", "quadrupole_coupling_size_MHz": 614, "highest_NQR_line_MHz": 130}, "Ni": {"Vzz_1e21_V_per_m2": -1.8, "asymmetry": 0.84, "isotope": "61Ni", "quadrupole_coupling_size_MHz": 7.04, "highest_NQR_line_MHz": 3.91}, "P": {"Vzz_1e21_V_per_m2": 0.69, "asymmetry": 0.01}}}, "ground_state": {"method": "r²SCAN", "program": "our DFT code", "energy_above_hull_meV_per_atom": 43, "magnetic_order": "none"}, "notes_on_the_results": {"notes": ["At Ta, Ni and P, a coarser mesh of k-points may change the gradient by up to a quarter, or by 0.04 × 10²¹ V/m² where it is small.", "Where the asymmetry is near 1, Vzz's sign and axis say little."]}, "run_times": {"this_property": ["Our DFT code, r²SCAN single point with electric field gradients, 2 runs (8 atoms): 24 s (1,584 k-points) and 70 s (3,240 k-points) on 16 vCPUs."]}}